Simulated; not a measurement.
{"formula": "Hf3TiO8", "space_group": "P-1", "property": "point defect", "of": {"defect": "Al on Ti's site"}, "method": {"name": "HSE06 supercell at one k-point, with the atoms relaxed from where r²SCAN left them after a search in PBEsol, and corrected for its size, with r²SCAN's changes of energy in a larger supercell of 192 atoms", "program": "VASP 6.6.1, with our DFT code for the band gap and the permittivities, and pydefect 0.10.1 for the correction", "known_error": "Only two deep acceptors' levels were checked, which were 0.06 and 0.13 eV deeper than measured; it binds localised holes less deeply than our study in r²SCAN, by up to 2 eV in the widest gaps; those tests had no larger supercell and no relaxation in the hybrid."}, "notes": ["Charges from +1 to −1 were calculated, in a supercell of 96 atoms whose images lie 10.5 Å apart. There, at one mean-value k-point, away from Γ, VASP relaxed 24 defect structures with PBEsol, and then, with r²SCAN, the best at each charge that the defect held. A relaxation stops, often at its first step in the second functional, once it is predicted to gain under 4 meV more in the first or 8 meV in the second, and that gain is counted. One that runs out of steps may have up to 50 meV left. The size correction (after Kumagai and Oba) uses a static permittivity of 18 to 30 by axis.", "This Al has no valence electron left to give once the defect's charge is −1, so at +1 the further holes are on the host's atoms. Only the nearest neighbours are listed, so longer bonds may be left out.", "In such a compound of Ti, HSE06's gap may be too wide as well as too narrow, and the levels' depths err with it.", "The remaining notes are on the crystal's structure and ground state.", "In a wide-gap oxide of Ti, V, Nb, Ta, Mo or W, the gap in r²SCAN is typically 0 to 15% below the measured edge of absorption, by our tests."], "caution": "Some of these results are doubtful; see the notes after them.", "structure": {"cell": {"a": 5.044, "b": 5.26, "c": 10.203, "alpha": 90.66, "beta": 90.83, "gamma": 99.17}, "sites": [["Hf", "2i", 0.2154, 0.2859, 0.4804], ["Hf", "2i", 0.2183, 0.2916, 0.9786], ["Hf", "2i", 0.2201, 0.794, 0.7704], ["Ti", "2i", 0.2484, 0.7938, 0.2731], ["O", "2i", 0.0391, 0.0346, 0.6243], ["O", "2i", 0.0505, 0.0217, 0.1219], ["O", "2i", 0.0613, 0.533, 0.6248], ["O", "2i", 0.0633, 0.5293, 0.1342], ["O", "2i", 0.4273, 0.6471, 0.407], ["O", "2i", 0.426, 0.6567, 0.9168], ["O", "2i", 0.4337, 0.137, 0.3383], ["O", "2i", 0.4449, 0.16, 0.8323]], "relaxed_in": "r²SCAN", "starting_structure": "an ordered model of a disordered alloy, made by putting other elements into a structure from the Materials Project or the Crystallography Open Database and relaxing it with the learned potential PET-OMat"}, "values": {"host_band_gap_eV": 4.68, "stable_charges": [1, -1], "transition_levels": [{"charges": "+1/-1", "above_valence_band_eV": 1.01, "below_conduction_band_eV": 3.67}]}, "ground_state": {"method": "r²SCAN", "program": "our DFT code", "energy_above_hull_meV_per_atom": 27, "magnetic_order": "none"}, "notes_on_the_results": {"notes": ["VASP then relaxed the perfect cell and four of the defect's structures in HSE06, on the same lattice. The perfect cell's atoms moved by up to 0.02 Å, which gained 0.07 eV, and the defect's structures were given the same moves beforehand. The valence-band top is the perfect cell's highest level, moved by r²SCAN's step from its k-point to the true top. The gap of 4.68 eV is HSE06's by our DFT code on r²SCAN's structure, plus the 0.09 eV by which relaxing widened it at the cell's k-point. These values leave out spin–orbit coupling, which hardly changes the ground state's gap.", "With r²SCAN, VASP also relaxed the states that are stable or nearly so in a larger supercell, of 192 atoms whose images lie 13.4 Å apart, and corrected them likewise. That changed their energies by +0.05 eV at +1, 0.00 eV at 0 and +0.02 eV at −1. HSE06 wasn't run in that cell, and its energies at those charges are given the same changes.", "As the Fermi level rises through the gap, the defect's charge goes from +1 to −1. (+1/−1) lies 1.01 eV above the valence-band top and 3.67 eV below the conduction-band bottom. It takes more than one electron at once (negative U), and there the charge 0 lies 0.16 eV higher.", "Counting from the valence-band top, the study from r²SCAN's energies, in HSE06's gap of 4.59 eV on r²SCAN's structure, has (+1/0) unsettled at 0.58 eV; (0/−1) at 1.04 eV. That study's energy at a charge of 0 isn't plain r²SCAN's, whose self-interaction tends to spread a carrier. The trapped hole's energy is taken from its orbital, as calculated in the same structure without that carrier.", "At a charge of −1, it has 6 O at 1.83 to 2.18 Å, where Ti had 6 O at 1.85 to 2.30 Å. At a charge of +1, it has 5 O at 1.84 to 2.04 Å, where Ti had 5 O at 1.85 to 2.11 Å (of which 1 O is now 2.25 Å away), and lies 0.4 Å off the site, and one O atom has moved 0.8 Å off its site, and two O have formed a bond of 1.48 Å.", "The defect's own relaxation in HSE06 gained 0.04 eV at +1, 0.03 eV at 0 and 0.01 eV at −1. With self-interaction taken out, the study in r²SCAN traps a hole 1.04 eV from the valence-band top, at a charge of 0. Methods can differ by half an eV or more on such a carrier, even on one structure.", "The following capture's numbers are only for information, and aren't settled, since one of its two states isn't counted as stable. At a charge of 0 the defect can capture an electron from the conduction-band bottom, which frees 3.83 eV. The atoms then move, by 3.3 amu^½ Å in mass-weighted distance, and give 1.36 eV to phonons, so the emission peaks at 2.46 eV. Of that relaxation, 0.32 eV is the correction for the cell's size, mostly for the ions' polarisation beyond it. The motion and its forces are only those within the cell. By the forces that set off that motion, the phonons' mean energy is 52 meV, and so the Huang–Rhys factor is 26. That makes the band 0.63 eV wide at half its height in the cold, and 0.72 eV at 300 K. The two states' parabolas cross 1.1 eV up, which is the classical barrier to capture without light. Any error in HSE06's gap passes into these energies. This capture is at the level (0/−1), 0.85 eV above the valence-band top and 3.83 eV below the conduction-band bottom. That isn't among the levels above, since the state at a charge of 0 misses being stable by 0.16 eV where it comes nearest. In that state, with one unpaired electron and 76% of the atoms' spin on one O, it has 6 O at 1.83 to 2.06 Å, where Ti had 5 O at 1.85 to 2.11 Å, and lies 0.3 Å off the site."]}, "run_times": {"this_property": ["Our DFT code, r²SCAN single point (24 atoms, 40 k-points): 21 s on 4 vCPUs (Intel Xeon 6975P-C).", "Our DFT code, HSE06 single point with band energies (24 atoms, 18 k-points, bands at 7 k-points): 2.8 min on 16 vCPUs (AMD EPYC).", "Our DFT code, r²SCAN single point with band energies (24 atoms, 72 k-points, bands at 4 k-points): 32 s on 4 vCPUs (Intel Xeon 6975P-C).", "Our DFT code, r²SCAN DFPT Γ-point phonons, permittivity and Born charges with their ground state (24 atoms, 40 k-points, further k-points of its own for the field's response): 3.3 min on 16 vCPUs (Intel Xeon).", "pydefect, finite-size charge corrections, 40 runs: 2 to 6 s each on 4 vCPUs, summing to 1.8 min.", "Its runs, timed or not, include those on the perfect crystal, and the semilocal search for the defect's structures."]}}